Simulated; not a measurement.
{"formula": "YbReO3", "space_group": "Pnma", "property": "magnetic ordering temperature, exchange couplings and magnons", "method": {"name": "r²SCAN linear response, with a classical Monte Carlo", "program": "The DFT code and UppASD 6.0.2"}, "notes": ["The spins are turned slightly, with all the electrons free to relax, and the energy is mapped on E = −Σ J e·e over pairs of unit vectors, so a positive J favours parallel spins.", "The magnons are from linear spin-wave theory without anisotropy.", "The Curie–Weiss temperature is much rougher than an ordering temperature, and can have the wrong sign where couplings compete.", "A coupling's neighbours are the number of such pairs that an atom of its first site has, on average.", "With the same couplings, quantum spins S would have mean-field and Curie–Weiss temperatures (S + 1)/S times as large as these classical ones.", "The values leave out spin–orbit coupling.", "The remaining notes are on the crystal's structure and ground state.", "r²SCAN binds trivalent Yb too weakly, by about 0.6 eV for each Yb atom beyond its usual error, and divalent YbCl₂ by 0.4, in our tests against measurement.", "r²SCAN puts ytterbium's filled 4f states too high, so the real gap may be much wider than r²SCAN's.", "With spin–orbit coupling a gap in r²SCAN is usually too narrow, so it needn't be nearer the real one than the gap without.", "The magnetic orders were compared without spin–orbit coupling, which is strong on Re, and can change which is lowest.", "r²SCAN can choose the wrong magnetic order, or give one to a crystal that really has none."], "caution": "Some of these results are doubtful; see the notes after them.", "values": {"neel_temperature_K": 298, "mean_field_temperature_K": 403, "curie_weiss_temperature_K": -348, "model_keeps_the_order": true, "magnon_bandwidth_meV": 93, "fastest_magnon_speed_km_per_s": 34, "slowest_magnon_speed_km_per_s": 22, "mean_spins_with_what_they_induce_μB": {"Re": 2.58}, "chief_couplings": [{"pair": "Re–Re", "distance_Å": 3.85, "neighbours": 2, "spins": "opposed", "J_meV": -17.0}, {"pair": "Re–Re", "distance_Å": 3.9, "neighbours": 4, "spins": "opposed", "J_meV": -15.1}, {"pair": "Re–Re", "distance_Å": 5.48, "neighbours": 4, "spins": "parallel", "J_meV": 3.2}, {"pair": "Re–Re", "distance_Å": 5.48, "neighbours": 4, "spins": "parallel", "J_meV": -0.2}, {"pair": "Re–Re", "distance_Å": 5.74, "neighbours": 2, "spins": "parallel", "J_meV": -1.5}, {"pair": "Re–Re", "distance_Å": 6.54, "neighbours": 4, "spins": "opposed", "J_meV": 0.8}, {"pair": "Re–Re", "distance_Å": 7.8, "neighbours": 2, "spins": "parallel", "J_meV": -1.3}, {"pair": "Re–Re", "distance_Å": 7.8, "neighbours": 2, "spins": "parallel", "J_meV": -0.6}]}, "structure": {"cell": {"a": 5.741, "b": 7.708, "c": 5.278}, "sites": [["Yb", "4c", 0.0707, 0.25, 0.472], ["Re", "4a", 0, 0, 0], ["O", "4c", 0.4616, 0.25, 0.6132], ["O", "8d", 0.2, 0.5543, 0.6897]], "relaxed_in": "r²SCAN", "starting_structure": "a calculated one from the Open Quantum Materials Database"}, "ground_state": {"method": "r²SCAN", "program": "dft", "energy_above_hull_meV_per_atom": 207, "magnetic_order": "antiferromagnetic"}, "notes_on_the_results": {"notes": ["In this calculation it is an insulator, with a gap of 0.24 eV. That is judged on a k-mesh, between whose points so narrow a gap may close.", "All of one atom's couplings add up to: Re +104 meV. In such a sum each counts as positive where it favours this order. The model fades them out between 7 and 14 Å, and each sum is of the faded ones, though the chief couplings are given whole. In the model, parallel spins lie 97 meV per spin above this order, with the structure held.", "In the model this order is stable against every small turn, so no spiral, canting or other order lies lower.", "The response is on a k-mesh of 180 points, with a smearing of 0.05 eV.", "Moments on 4d and 5d elements, here Re, often shrink when they're turned far, which this model leaves out."]}, "run_times": {"this_property": ["r²SCAN single point (20 atoms, 72 k-points, spin-polarised, light settings): 10 s on 16 vCPUs (Intel Xeon).", "r²SCAN single point with exchange couplings (20 atoms, 180 k-points, spin-polarised): 3.6 min on 16 vCPUs (Intel Xeon).", "UppASD, classical Heisenberg Monte Carlo temperature scan with the model's ground state and spin waves (4 spins and 380 couplings per cell, supercells of some thousands of spins): 2.9 min on 2 vCPUs (AMD EPYC).", "Together these used 66 vCPU-minutes."]}}